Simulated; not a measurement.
{"formula": "C14H17NO3", "space_group": "P-1", "property": "effective masses", "method": {"name": "r²SCAN+rVV10 without spin–orbit coupling or phonons, as the bare bands' conductivity masses, averaged over each edge's carriers at 300 K", "program": "The DFT code and BoltzTraP2 26.3.1"}, "notes": ["A carrier's mass is the harmonic mean over directions.", "The distance to the next band is the least at one k-point, among the states within 0.1 eV of the edge.", "A density-of-states mass gives the effective density of states at 300 K, and can lie under the conductivity mass where a band isn't parabolic.", "Values are capped at 50 mₑ. A heavier mass is only rough, and the interpolation's noise can make it far too light.", "Coordinates of k are in the reciprocal axes of the conventional cell.", "The remaining notes are on the crystal's structure and ground state.", "In a crystal of molecules, the gap in r²SCAN+rVV10 was typically 35 to 45% narrower than by G₀W₀ in our tests."], "values": {"electron_mass_mₑ": 5.7, "electron_masses_by_direction_mₑ": {"at 14° from the normal to the bc plane": 2.6, "at 13° from b": 7.8, "normal to the ab plane": "over 50"}, "electron_density_of_states_mass_mₑ": 4.7, "effective_density_of_conduction_states_at_300_K_per_cm3": 2.5e+20, "conduction_bottom_at": "zone-boundary point k = (0, 0.5, 0)", "distance_to_the_next_conduction_band_eV": 0.08, "hole_mass_mₑ": 4.8, "hole_masses_by_direction_mₑ": {"at 9° from the normal to the bc plane": 2.9, "at 6° from b": 5.3, "at 6° from the normal to the ab plane": 11}, "hole_density_of_states_mass_mₑ": 3.7, "effective_density_of_valence_states_at_300_K_per_cm3": 1.8e+20, "valence_top_at": "zone-boundary point k = (0.5, 0, 0.5)", "distance_to_the_next_valence_band_eV": 0.02}, "structure": {"cell": {"a": 5.222, "b": 8.906, "c": 13.52, "alpha": 75.07, "beta": 81.93, "gamma": 82.29}, "sites": [["C", "2i", 0.0294, 0.2721, 0.4346], ["C", "2i", 0.1038, 0.9498, 0.7347], ["C", "2i", 0.1485, 0.1678, 0.9401], ["C", "2i", 0.1451, 0.7932, 0.7838], ["C", "2i", 0.1916, 0.6228, 0.5373], ["C", "2i", 0.2206, 0.324, 0.3611], ["C", "2i", 0.2365, 0.4421, 0.85], ["C", "2i", 0.2893, 0.0201, 0.6586], ["C", "2i", 0.3563, 0.2805, 0.9045], ["C", "2i", 0.3693, 0.7027, 0.7554], ["C", "2i", 0.4362, 0.7839, 0.1704], ["C", "2i", 0.4446, 0.2296, 0.3248], ["C", "2i", 0.4705, 0.2977, 0.9993], ["C", "2i", 0.4881, 0.0687, 0.3697], ["H", "2i", -0.0099, 0.2098, 0.9908], ["H", "2i", 0.0736, -0.0178, 0.244], ["H", "2i", 0.0249, 0.1503, 0.4749], ["H", "2i", 0.0036, 0.7391, 0.8439], ["H", "2i", 0.0681, 0.148, 0.8751], ["H", "2i", 0.2028, 0.4489, 0.327], ["H", "2i", 0.2364, 0.0555, 0.9823], ["H", "2i", 0.2602, 0.1436, 0.6218], ["H", "2i", 0.2681, 0.7171, 0.1929], ["H", "2i", 0.3218, 0.3519, 0.0483], ["H", "2i", 0.3458, 0.0126, 0.429], ["H", "2i", 0.3671, 0.9037, 0.1329], ["H", "2i", 0.3665, 0.6313, 0.0218], ["H", "2i", 0.3952, 0.4952, 0.1848], ["H", "2i", 0.4607, 0.8174, 0.9554], ["H", "2i", 0.5079, 0.6178, 0.4449], ["H", "2i", 0.5184, 0.787, 0.2397], ["O", "2i", 0.0014, 0.4758, 0.8464], ["O", "2i", 0.2322, 0.4838, 0.583], ["O", "2i", 0.3497, 0.6921, 0.4585], ["N", "2i", 0.4161, 0.5455, 0.8074]], "relaxed_in": "r²SCAN+rVV10", "starting_structure": "a measured one from the Crystallography Open Database"}, "ground_state": {"method": "r²SCAN+rVV10", "program": "dft", "energy_above_hull_meV_per_atom": 138, "magnetic_order": "none"}, "notes_on_the_results": {"notes": ["Electrons, whose edge lies at the zone-boundary point k = (0, 0.5, 0): 2.60 mₑ at 14° from the normal to the bc plane, 7.77 at 13° from b and 73 normal to the ab plane, with a harmonic mean of 5.68. Their density-of-states mass, with all bands and valleys, is 4.68 mₑ. At the edge's own wavevector, the next band lies 0.24 eV higher. Among the states within 0.1 eV of the edge, that vertical distance falls to about 0.08 eV.", "The remaining notes are on the crystal's structure and ground state.", "Its volume ends 7% smaller than in the measured structure from which it began. The calculation leaves out thermal and zero-point expansion."], "on_the_method": {"known_error": "We have no test on crystals of molecules or on bands as narrow as its electrons' and holes', whose masses depend strongly on the functional, and whose real carriers often hop as small polarons."}}, "run_times": {"this_property": ["r²SCAN+rVV10 single point with band energies, 4 runs (70 atoms, 24 k-points): from 34 s (bands at 58 k-points) to 74 s (bands at 320 k-points) on 16 vCPUs (Intel Xeon), summing to 3.8 min.", "BoltzTraP2, band interpolation and Boltzmann transport (70 atoms, 4 bands, 317 irreducible k-points): 2 s on 4 vCPUs (Intel Xeon).", "Together these used 61 vCPU-minutes."]}}